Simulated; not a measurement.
{"material": "amorphous SiO₂/largely crystalline HfO₂ with an oxide layer of 50% P and 50% V, at 10.9×10¹⁴ cations/cm²", "family": "thinner and thicker dipole layers between amorphous silica and largely crystalline hafnia", "design": {"dopant": "P", "codopant": "V", "share": 50, "cations": 12}, "added_cations_1e14_per_cm2": {"P": 5.44, "V": 5.44}, "method": "Learned potentials made this structure. NEP89 quenched the two films, and PET-MAD relaxed them, and then, with every mass set to 25 u, melted the middle of the stack at 5000 K, held it at 3200 K for 4.5 ps, cooled it to 1400 K in 9 ps and then to 100 K, and relaxed it. r²SCAN at 500 eV (PAW, Γ point, dipole correction) then relaxed it for up to 12 steps, towards 0.12 eV/Å. Atoms tagged 0 stayed where the potentials put them, and those tagged 2 moved as one body. The undoped stacks' and crystalline oxides' values were calculated beforehand in the DFT code, with the same PAW files. A threshold shift is the vacuum step of a blank, which is the same stack with a layer of HfO₂, less this stack's. In trials with P alone, at eight cations a cell, no chain of bonds joined the silica to the hafnia in 3 of 16 cells. The shift of such a cell is that of two separate faces with the oxide between them, and not of a bonded gate stack. The blank's layer has as many cations as this one. What HSE06 adds to the blank is taken from a blank with eight. No cell was tested for whether bonds still join the silica to the hafnia.", "check_against_measurements": "At this dose the method failed its check. With La, Al and Y, mean shifts from the blank were 0.37 V off, where predicting no shift gives 0.29, though the three came out in the measured order. From the stack with no layer, which wasn't the check's zero, they were 0.20 V off. The measured values were interpolated or scaled from other doses, and the other elements and quantities are unchecked at this one. No measured shift was compared for P. No measured shift was compared for V.", "limits": "There is no silicon channel, gate metal or fixed charge, and the layer was put at the interface by hand. The potentials have no explicit long-range electrostatics. PET-MAD's energies favour large dipoles more than r²SCAN's do, so it probably exaggerates differences between layers. The slab's free faces can set its gap. The melt's height is fixed by an assumed volume for each oxide, which the added thickness mostly repeats.", "note": "This is one small glass. Its step scatters from glass to glass by 0.6 to 1.2 V, depending on the layer, so only the mean of many is a prediction. A state's shares are as the DFT code divides it among the atoms, and another division would give other shares.", "zero_of_the_shifts": "The blank only adds HfO₂ to HfO₂, which should shift nothing, yet its vacuum step lies 0.41 ± 0.05 V from that of the stack with no layer, for an unknown cause. So the zero of these shifts is unsure by about that much, and those from the blank were mostly more negative than the measured ones.", "r2SCAN": {"vacuum_step_hafnia_less_silica_eV": -1.382, "slab_gap_eV": 1.652, "highest_filled_state_shares": {"Si": 0.0, "O": 0.96, "Hf": 0.04, "V": 0.0, "P": 0.01}, "lowest_empty_state_shares": {"Si": 0.01, "O": 0.2, "Hf": 0.01, "V": 0.78, "P": 0.0}, "threshold_shift_V": -0.372, "largest_force_left_eV_per_angstrom": 0.997, "dopants": {"P": {"effective_coordination_number": 3.93, "oxygen_bond_angstrom": 1.534, "share_of_its_oxygens_on_Si": 0.09, "share_of_its_oxygens_on_Hf": 0.5}, "V": {"effective_coordination_number": 3.76, "oxygen_bond_angstrom": 1.734, "share_of_its_oxygens_on_Si": 0.23, "share_of_its_oxygens_on_Hf": 0.35}}, "Si_O_Si_bridges": 43, "oxygens_on_one_Si": 9, "O_O_bonds": 0}, "structure_from_the_learned_potentials": {"cell_angstrom": [10.5, 10.5, 32.0], "elements": "Si O O O O O O O O O Si O Si O O Si Si Si O O O O Si O O O O O Si O O Si O O O Si Si O O O O O O O O Si O Si O O Si Si Si O Si Si Si Si O O Si O O Si O O O Si O O Si O O O Hf Hf Hf O O Hf Hf O O O O Hf O O O Hf O O Hf O O O Hf O O Hf Hf Hf O Hf O O O O Hf O Hf O O O Hf Hf O O O O Hf O Hf O Hf O O O O Hf O O O O O O O Hf O O O O Hf Hf V O O O O P P O P O O O O O V O P P O O O O O V O O O O O O O V V O O O O O O O P V", "tags": "101111111000101100001001001001001111110001001000101111111000110011000111211211111111222211121212121221211221222221112122212122121222112111211222111111111111111111111111111111111111111111", "positions_angstrom": [[6.772, 4.202, 11.582], [1.604, 3.578, 8.654], [9.151, 1.505, 9.661], [0.061, 3.188, 10.888], [7.651, 5.473, 12.04], [7.958, 9.755, 9.943], [6.721, 10.381, 12.385], [5.986, 4.575, 10.191], [5.346, 9.232, 10.547], [5.848, 6.997, 9.017], [1.526, 3.075, 7.121], [8.261, 9.441, 5.39], [9.252, 2.255, 11.085], [1.726, 1.472, 7.056], [9.834, 6.88, 11.941], [0.503, 7.725, 12.642], [8.939, 3.014, 6.036], [4.393, 4.19, 7.063], [9.164, 0.213, 7.513], [5.529, 4.785, 6.005], [4.183, 0.9, 12.374], [5.599, 0.946, 6.218], [9.341, 0.075, 5.895], [0.079, 9.283, 12.528], [7.541, 5.536, 7.574], [2.897, 3.779, 6.457], [3.294, 2.941, 13.835], [0.413, 10.182, 5.633], [8.28, 0.438, 8.833], [1.924, 7.397, 11.922], [4.138, 5.215, 8.296], [7.196, 8.347, 6.022], [1.85, 4.979, 10.931], [7.392, 8.011, 11.771], [0.776, 6.864, 8.7], [0.205, 0.342, 12.921], [1.727, 8.038, 8.631], [5.676, 3.858, 12.741], [1.435, 9.415, 7.873], [3.192, 10.084, 5.985], [8.231, 4.339, 5.333], [9.49, 1.222, 12.328], [5.116, 2.912, 7.759], [6.744, 0.899, 8.548], [8.379, 6.683, 9.761], [7.1, 5.345, 6.015], [7.702, 2.66, 7.06], [7.386, 6.855, 8.518], [2.993, 10.464, 10.318], [7.171, 6.848, 5.334], [1.521, 3.555, 10.272], [4.991, 5.726, 9.585], [2.873, 1.111, 11.455], [7.84, 3.002, 11.351], [4.061, 9.48, 9.622], [8.34, 6.766, 11.378], [6.876, 9.377, 11.102], [1.708, 10.411, 6.617], [7.702, 8.119, 7.551], [9.097, 1.572, 5.244], [0.057, 7.667, 15.633], [8.957, 7.778, 15.555], [4.488, 10.1, 8.214], [6.295, 1.896, 7.357], [3.195, 8.135, 9.267], [1.551, 0.918, 12.311], [5.653, 8.899, 6.04], [4.717, 10.113, 6.605], [10.487, 3.394, 6.547], [2.718, 2.547, 10.744], [2.778, 6.034, 11.692], [4.107, 6.256, 10.813], [4.711, 6.028, 26.756], [8.941, 6.067, 23.243], [9.23, 8.15, 22.919], [6.15, 9.531, 25.229], [5.276, 1.719, 19.296], [0.811, 4.813, 18.525], [2.011, 8.004, 21.042], [7.254, 1.029, 22.068], [2.884, 7.485, 22.679], [1.923, 0.725, 21.737], [8.745, 2.171, 22.84], [6.238, 5.735, 23.027], [2.269, 6.03, 26.704], [0.9, 2.53, 25.224], [9.962, 9.53, 26.755], [5.035, 0.781, 24.938], [3.637, 5.583, 22.377], [9.275, 4.1, 22.944], [0.083, 4.288, 21.379], [10.284, 7.78, 24.941], [10.4, 3.13, 19.736], [5.036, 7.779, 24.942], [3.43, 1.417, 18.349], [10.285, 4.281, 24.94], [2.857, 9.703, 20.574], [2.269, 2.53, 26.697], [8.417, 6.423, 17.79], [8.816, 4.278, 26.333], [6.153, 2.53, 25.234], [1.972, 4.339, 22.343], [9.962, 6.029, 26.755], [10.471, 0.82, 22.436], [5.574, 5.473, 17.816], [5.035, 4.279, 24.941], [2.311, 0.778, 24.742], [10.007, 1.463, 20.629], [0.901, 6.031, 25.229], [2.27, 9.534, 26.702], [3.563, 4.278, 26.33], [7.52, 2.533, 26.711], [7.563, 4.275, 24.748], [4.742, 8.192, 21.46], [5.144, 4.16, 22.375], [6.935, 4.142, 19.434], [7.563, 0.785, 24.749], [5.922, 2.329, 23.082], [7.562, 7.78, 24.748], [4.71, 9.529, 26.753], [3.563, 0.778, 26.327], [0.717, 2.736, 23.184], [6.15, 6.029, 25.231], [6.121, 2.994, 18.107], [3.564, 7.778, 26.331], [7.52, 9.533, 26.702], [3.26, 9.478, 22.902], [2.313, 4.281, 24.743], [7.067, 7.958, 22.346], [8.815, 7.779, 26.331], [9.964, 2.528, 26.753], [10.284, 0.779, 24.937], [8.914, 4.017, 18.795], [3.434, 2.966, 22.704], [4.711, 2.527, 26.756], [7.059, 2.02, 20.359], [6.225, 8.133, 18.114], [3.74, 0.912, 22.881], [7.52, 6.031, 26.704], [7.846, 4.391, 21.474], [1.248, 6.092, 23.142], [2.313, 7.779, 24.747], [0.9, 9.53, 25.228], [8.816, 0.779, 26.332], [4.266, 4.173, 13.818], [6.631, 9.83, 20.746], [4.088, 9.14, 18.999], [5.87, 9.962, 23.022], [1.638, 10.312, 18.998], [5.273, 9.311, 18.09], [5.042, 8.247, 15.528], [1.734, 0.766, 16.602], [6.016, 8.94, 21.797], [0.734, 9.085, 16.137], [9.487, 4.448, 16.192], [0.431, 9.342, 23.161], [0.411, 6.576, 16.77], [0.268, 0.48, 14.577], [7.585, 6.24, 21.596], [0.666, 7.3, 14.193], [2.36, 4.91, 18.768], [1.985, 1.023, 18.148], [2.421, 4.334, 20.19], [8.985, 7.193, 21.123], [4.829, 8.822, 14.114], [4.59, 4.551, 15.531], [4.684, 9.379, 16.575], [7.856, 7.934, 17.014], [3.136, 4.079, 17.694], [8.542, 9.19, 17.654], [6.715, 6.134, 20.178], [4.386, 0.737, 21.0], [4.129, 7.073, 15.905], [2.58, 9.972, 14.596], [6.512, 7.912, 15.617], [5.274, 0.006, 13.415], [9.789, 5.337, 17.442], [5.19, 3.732, 20.474], [5.955, 0.152, 18.233], [2.992, 6.268, 18.432], [5.682, 0.936, 14.598], [1.059, 2.193, 18.401], [3.33, 5.502, 13.133], [8.724, 10.093, 22.41], [1.414, 10.284, 15.418], [4.22, 5.486, 16.988]]}, "structure_after_r2SCAN": {"cell_angstrom": [10.5, 10.5, 32.0], "elements": "Si O O O O O O O O O Si O Si O O Si Si Si O O O O Si O O O O O Si O O Si O O O Si Si O O O O O O O O Si O Si O O Si Si Si O Si Si Si Si O O Si O O Si O O O Si O O Si O O O Hf Hf Hf O O Hf Hf O O O O Hf O O O Hf O O Hf O O O Hf O O Hf Hf Hf O Hf O O O O Hf O Hf O O O Hf Hf O O O O Hf O Hf O Hf O O O O Hf O O O O O O O Hf O O O O Hf Hf V O O O O P P O P O O O O O V O P P O O O O O V O O O O O O O V V O O O O O O O P V", "tags": "101111111000101100001001001001001111110001001000101111111000110011000111211211111111222211121212121221211221222221112122212122121222112111211222111111111111111111111111111111111111111111", "positions_angstrom": [[6.843, 4.268, 11.555], [1.604, 3.578, 8.654], [9.15, 1.491, 9.69], [0.079, 3.238, 10.854], [7.739, 5.531, 12.006], [7.944, 9.747, 9.923], [6.725, 10.515, 12.309], [6.051, 4.604, 10.161], [5.323, 9.254, 10.567], [5.848, 6.997, 9.017], [1.526, 3.075, 7.121], [8.261, 9.441, 5.39], [9.288, 2.295, 11.084], [1.726, 1.472, 7.056], [9.858, 7.072, 11.922], [0.575, 7.875, 12.592], [8.939, 3.014, 6.036], [4.393, 4.19, 7.063], [9.164, 0.213, 7.513], [5.529, 4.785, 6.005], [4.355, 1.25, 12.223], [5.599, 0.946, 6.218], [9.341, 0.075, 5.895], [0.258, 9.454, 12.451], [7.541, 5.536, 7.574], [2.897, 3.779, 6.457], [3.599, 3.047, 14.209], [0.413, 10.182, 5.633], [8.28, 0.438, 8.833], [1.98, 7.479, 11.882], [4.138, 5.215, 8.296], [7.196, 8.347, 6.022], [1.745, 5.14, 10.847], [7.376, 8.066, 11.774], [1.116, 6.683, 8.199], [0.387, 0.503, 12.864], [1.836, 7.984, 8.471], [5.731, 3.978, 12.706], [1.435, 9.415, 7.873], [3.192, 10.084, 5.985], [8.231, 4.339, 5.333], [9.595, 1.326, 12.368], [5.116, 2.912, 7.759], [6.744, 0.899, 8.548], [8.412, 6.748, 9.746], [7.1, 5.345, 6.015], [7.702, 2.66, 7.06], [7.386, 6.855, 8.518], [3.06, 10.641, 10.268], [7.171, 6.848, 5.334], [1.52, 3.669, 10.25], [5.004, 5.718, 9.577], [3.007, 1.331, 11.359], [7.886, 3.052, 11.352], [4.05, 9.546, 9.64], [8.367, 6.863, 11.366], [6.854, 9.431, 11.099], [1.708, 10.411, 6.617], [7.702, 8.119, 7.551], [9.097, 1.572, 5.244], [0.429, 8.119, 15.6], [9.385, 8.57, 15.646], [4.488, 10.1, 8.214], [6.295, 1.896, 7.357], [3.154, 8.205, 9.352], [1.674, 1.131, 12.198], [5.653, 8.899, 6.04], [4.717, 10.113, 6.605], [10.487, 3.394, 6.547], [2.819, 2.796, 10.722], [2.762, 6.073, 11.659], [4.117, 6.227, 10.809], [5.225, 6.543, 26.554], [9.398, 6.589, 23.048], [9.74, 8.656, 22.721], [6.664, 10.046, 25.027], [5.779, 2.269, 19.088], [1.299, 5.216, 18.307], [2.537, 8.522, 20.84], [7.78, 1.545, 21.854], [3.395, 7.997, 22.465], [2.434, 1.244, 21.525], [9.248, 2.685, 22.642], [6.718, 6.256, 22.829], [2.784, 6.545, 26.503], [1.414, 3.046, 25.022], [10.476, 10.045, 26.554], [5.549, 1.296, 24.736], [4.121, 6.07, 22.07], [9.729, 4.621, 22.751], [0.57, 4.791, 21.233], [10.798, 8.296, 24.739], [11.01, 3.564, 19.611], [5.55, 8.294, 24.74], [3.898, 1.862, 18.18], [10.8, 4.796, 24.738], [3.374, 10.227, 20.377], [2.784, 3.046, 26.495], [8.657, 6.481, 17.482], [9.33, 4.794, 26.131], [6.667, 3.045, 25.032], [2.467, 4.829, 22.192], [10.476, 6.545, 26.554], [11.0, 1.314, 22.261], [6.03, 5.927, 17.674], [5.55, 4.794, 24.74], [2.825, 1.293, 24.54], [10.502, 1.93, 20.462], [1.415, 6.546, 25.028], [2.784, 10.049, 26.5], [4.077, 4.793, 26.128], [8.035, 3.048, 26.51], [8.078, 4.791, 24.547], [5.261, 8.692, 21.274], [5.654, 4.679, 22.126], [7.464, 4.697, 19.176], [8.077, 1.301, 24.547], [6.433, 2.843, 22.863], [8.076, 8.295, 24.546], [5.225, 10.044, 26.551], [4.078, 1.294, 26.126], [1.246, 3.209, 22.996], [6.664, 6.544, 25.03], [6.666, 3.503, 17.881], [4.079, 8.294, 26.129], [8.034, 10.049, 26.5], [3.778, 9.997, 22.689], [2.827, 4.797, 24.541], [7.577, 8.474, 22.158], [9.329, 8.295, 26.13], [10.478, 3.044, 26.551], [10.798, 1.295, 24.736], [9.471, 4.383, 18.674], [3.962, 3.483, 22.513], [5.225, 3.043, 26.554], [7.543, 2.523, 20.159], [6.782, 8.681, 18.058], [4.28, 1.432, 22.685], [8.035, 6.546, 26.502], [8.307, 4.909, 21.279], [1.764, 6.613, 22.95], [2.827, 8.295, 24.545], [1.414, 10.045, 25.026], [9.33, 1.295, 26.13], [4.405, 4.344, 13.838], [7.135, 10.331, 20.54], [4.608, 9.649, 18.808], [6.386, 10.479, 22.82], [2.122, 10.743, 18.793], [5.8, 9.829, 17.918], [5.534, 8.508, 15.466], [2.286, 1.112, 16.385], [6.529, 9.453, 21.6], [1.522, 9.317, 15.926], [10.113, 4.662, 16.006], [0.958, 9.84, 22.962], [0.664, 7.002, 16.728], [0.69, 0.635, 14.498], [8.077, 6.76, 21.406], [0.761, 7.516, 14.146], [2.824, 5.248, 18.609], [2.464, 1.446, 17.934], [2.802, 4.545, 19.987], [9.478, 7.69, 20.921], [5.234, 8.992, 14.045], [4.986, 5.004, 15.386], [5.255, 9.758, 16.408], [8.377, 8.206, 17.147], [3.602, 4.455, 17.523], [9.298, 9.023, 18.156], [7.197, 6.655, 19.988], [4.9, 1.252, 20.801], [4.456, 7.488, 15.924], [3.148, 10.472, 14.323], [6.936, 8.025, 15.622], [5.295, 0.256, 13.363], [10.24, 5.574, 17.273], [5.698, 4.243, 20.206], [6.453, 0.686, 18.0], [3.47, 6.61, 18.402], [5.842, 1.206, 14.464], [1.494, 2.589, 18.127], [3.239, 5.448, 13.089], [9.238, 10.594, 22.236], [1.994, 10.614, 15.219], [4.664, 5.905, 16.873]]}, "run_times": ["melt and quench of 2 cells with the learned potential PET-MAD, 64 runs (186 atoms): 2,482 to 6,458 s each on 4 vCPUs (AMD EPYC, Intel Xeon).", "r²SCAN relaxation, 127 runs (186 atoms): 178 to 1,046 s each on 16 vCPUs (AMD EPYC, Intel Xeon).", "HSE06 single point, 4 runs (186 atoms): 775 to 1,343 s each on 16 vCPUs (AMD EPYC, Intel Xeon)."]}